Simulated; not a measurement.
{"material": "amorphous La₂Hf₂O₇", "defect": "Nb in place of Hf", "method": "These results are calculated by density functional theory, in the hybrid HSE06 unless a key names another functional. The film is modelled by 6 periodic cells, with no surface, which were chosen from 8 for a low energy and a wide gap. First the learned potential PET-MAD-S 1.6 quenched them from the melt at about 80 K/ps, with springs to keep hot anions from pairing. r²SCAN then aged each by keeping whichever of over 100 local disturbances lowered it, and r²SCAN+rVV10 relaxed it to zero stress. Plain r²SCAN then relaxed its atoms once more. Each site is a random Hf atom of a cell. The film only relaxes about the defect, and isn't melted or annealed with it, so an impurity that was there during growth may be bonded otherwise. Our plane-wave PAW DFT code relaxed each charge at fixed volume and spin, first in r²SCAN (500 eV) from distorted starts and from the neighbouring charges' structures, and then in HSE06 (450 eV) from the best of those, at Γ. Spin–orbit coupling and zero-point motion are left out. Charged cells have Kumagai and Oba's correction, and vertical levels that of Gake et al., both in our own code, with the film's dielectric constants from perturbation theory in r²SCAN, at Γ in one to three of its cells.", "known_error": "In our tests, mostly on vacancies, H and main-group guests in oxides and nitrides, a site's thermodynamic level in HSE06 moved by 0.05 eV in VASP at the same structures (root mean square), by 0.2 in a cell four times as large, and by 0.2 with 60% more starts, which moved a mean of six sites by 0.1. Most hardly moved, and a few by 1 eV or more. Those starts moved HSE06's vertical levels by 0.4 eV, and formation energies in both HSE06 and r²SCAN by 0.2, apart from two sites in Si₃N₄. Where we compared them, HSE06's gaps of such cells lay from about 1.5 eV under measured ones (SiO₂ and AlN) to about 1 over (Nb₂O₅), so whether a level near an edge is in a real film's gap isn't settled.", "check_against_measurements": "In HSE06, eleven vertical levels in amorphous oxides were 0.9 eV from measured absorption, photoemission and detrapping energies (root mean square), which misses our bar of 0.6, though an absorption also has the attraction that these leave out. The error in a change was 1.2 eV, against 2.1 for predicting none. HSE06's thermodynamic levels in two silicate glasses failed against redox potentials in melts: under 80% of pairs were in order, and changes were worse than predicting none. A melt compensates each charge and these cells don't, and the errors follow the defect's charge, by about 1 eV for each unit.", "definitions": "A level is the Fermi level at which two relaxed charges are equal in energy, whatever barrier lies between them. A vertical level keeps the atoms of its first charge, and has no attraction between electron and hole. Each method's edges are its own highest filled and lowest empty levels of the same cell with nothing added. They can be tail states, and they and the film's own traps can lie on the miscoordinated atoms that a fast quench leaves. U is the level at which a charge gains an electron less that at which it loses one. It is given only at sites where every carrier is on or beside the defect, and the spin on the Nb changes in both steps with no bond between anions made or broken, so its mean needn't be the difference of the mean levels. A carrier counts as spread if under about half of it lies in a sphere of 15 atoms' volume. So small a cell can't hold a shallow, hydrogen-like state. A state with no unpaired electron is spin-restricted. Each method has its own state of each charge, which is the lowest that it found, except that one with a spread carrier has to be 0.7 eV lower to count, and one with a carrier trapped elsewhere 0.5 eV. Charges that weren't tried can be lower, as the film itself can trap further carriers. A bond is any contact within 0.45 Å of the covalent radii's sum that no third atom bridges at over 80°. Formation energies have the Fermi level at the method's own valence edge, and exchange atoms with bcc Nb and hcp Hf. They leave out what the glass itself gained, where undoing the defect shows a gain. If the Nb held all the change, its formal valence would be the charge plus 4. An atom's spin or share is that in its Voronoi cell.", "charges_tried": ["+1", "0", "−1"], "site": "4 of 6", "place_angstrom": [1.59, 2.28, 0.96], "bonds_of_the_Hf_that_was_there_in_r2scan": "O at 2.03, O at 2.04, O at 2.07, O at 2.08, O at 2.17, O at 2.19 Å", "the_host_cells_atoms_by_number_of_bonds_in_r2scan": {"Hf": {"5": 1, "6": 17, "7": 2}, "La": {"6": 4, "7": 8, "8": 8}, "O": {"3": 20, "4": 45, "5": 5}}, "structure_before_relaxing_made_from_the_r2scan_host": {"lattice_angstrom": [[12.115, -0.033, -0.214], [-0.045, 11.335, 0.431], [-0.214, 0.438, 11.78]], "positions_angstrom": {"Hf1": [11.78, 10.47, 8.44], "Hf2": [11.48, 3.93, 7.73], "Hf3": [9.58, 3.86, 5.01], "Hf4": [0.79, 9.04, 11.22], "Hf5": [2.85, 4.09, 6.02], "Hf6": [7.45, 6.61, 6.14], "Hf7": [3.9, 0.92, 6.34], "Hf8": [0.33, 4.53, 2.94], "Hf9": [9.49, 1.21, 7.01], "Hf10": [3.72, 2.42, 3.08], "Hf11": [0.78, 6.91, 5.06], "Hf12": [2.95, 10.09, 8.84], "Hf13": [5.0, 4.72, 8.55], "Hf14": [10.8, 7.06, 7.2], "Hf15": [3.25, 10.85, 0.73], "Hf16": [5.7, 8.06, 9.37], "Hf17": [6.61, 2.56, 7.28], "Hf18": [8.45, 10.87, 1.61], "Hf19": [7.06, 6.31, 0.39], "La20": [6.86, 10.0, 6.96], "La21": [9.32, 9.34, 10.6], "La22": [10.02, 10.01, 4.84], "La23": [6.19, 8.54, 3.3], "La24": [4.07, 7.78, 6.28], "La25": [6.25, 0.02, 9.93], "La26": [6.33, 4.81, 3.33], "La27": [10.46, 1.84, 10.33], "La28": [0.29, 1.5, 4.88], "La29": [9.88, 6.97, 2.95], "La30": [3.67, 7.39, 0.85], "La31": [7.24, 1.2, 3.9], "La32": [8.31, 4.99, 9.38], "La33": [9.49, 2.85, 1.51], "La34": [5.47, 3.1, 11.91], "La35": [1.91, 6.31, 9.0], "La36": [11.8, 10.57, 1.74], "La37": [2.81, 10.19, 4.06], "La38": [11.21, 5.88, 11.34], "La39": [2.29, 2.3, 9.07], "O40": [7.58, 1.0, 8.11], "O41": [5.24, 6.16, 1.79], "O42": [2.29, 2.12, 6.02], "O43": [8.21, 2.67, 5.99], "O44": [6.75, 4.71, 7.19], "O45": [4.05, 3.92, 4.35], "O46": [6.97, 4.8, 12.55], "O47": [9.63, 3.07, 8.34], "O48": [9.87, 9.27, 2.55], "O49": [8.52, 11.35, 6.06], "O50": [7.59, 1.73, 12.24], "O51": [6.16, 7.61, 7.41], "O52": [1.59, 9.38, 1.24], "O53": [10.88, 2.55, 6.19], "O54": [3.54, 2.99, 1.12], "O55": [4.48, 3.05, 7.15], "O56": [9.78, 11.3, 12.07], "O57": [3.11, 10.34, 6.75], "O58": [7.2, 10.55, 3.19], "O59": [10.81, 5.15, 6.13], "O60": [11.02, 7.76, 5.17], "O61": [11.36, 5.74, 8.77], "O62": [7.73, 6.93, 2.14], "O63": [3.67, 7.91, 8.76], "O64": [8.89, 6.51, 7.61], "O65": [11.16, 8.19, 11.64], "O66": [5.08, 9.94, 8.79], "O67": [8.05, 8.41, 5.41], "O68": [10.08, 0.16, 8.59], "O69": [0.92, 4.24, 1.02], "O70": [11.79, 10.57, 10.49], "O71": [5.17, 9.45, 5.15], "O72": [1.14, 8.99, 9.14], "O73": [6.03, 5.98, 9.76], "O74": [3.68, 5.57, 7.15], "O75": [4.15, 9.44, 2.09], "O76": [1.37, 4.11, 7.54], "O77": [9.55, 0.65, 2.72], "O78": [3.93, 0.82, 4.26], "O79": [6.22, 3.16, 9.29], "O80": [11.11, 11.31, 6.64], "O81": [1.38, 11.53, 8.6], "O82": [5.44, 8.06, 11.37], "O83": [8.5, 6.93, 11.04], "O84": [0.31, 10.76, 4.24], "O85": [9.7, 4.05, 11.02], "O86": [10.61, 5.0, 1.75], "O87": [2.54, 0.59, 1.94], "O88": [2.93, 9.93, 10.95], "O89": [0.16, 6.55, 3.17], "O90": [1.44, 4.99, 4.81], "O91": [0.82, 7.02, 7.06], "O92": [1.57, 7.12, 11.24], "O93": [8.52, 5.58, 4.7], "O94": [7.6, 9.7, 0.21], "O95": [7.38, 9.25, 9.27], "O96": [3.92, 0.7, 8.39], "O97": [11.09, 3.34, 3.69], "O98": [11.78, 1.6, 0.8], "O99": [5.69, 2.5, 2.6], "O100": [1.88, 1.43, 11.23], "O101": [4.89, 11.77, 0.14], "O102": [10.6, 8.78, 8.16], "O103": [5.83, 6.6, 4.84], "O104": [2.37, 7.94, 4.63], "O105": [1.59, 2.78, 3.08], "O106": [3.48, 4.38, 9.75], "O107": [12.21, 2.99, 9.39], "O108": [5.9, 1.05, 6.05], "O109": [8.31, 3.3, 3.45], "Nb110": [1.59, 2.28, 0.96]}}, "gap_in_hse06_ev": 5.4, "gap_in_r2scan_ev": 4.3, "levels": [{"charges": "+1/0", "above_valence_edge_in_hse06_ev": 3.72, "below_conduction_edge_in_hse06_ev": 1.68, "above_valence_edge_in_r2scan_ev": 2.95}, {"charges": "0/−1", "above_valence_edge_in_hse06_ev": 4.15, "below_conduction_edge_in_hse06_ev": 1.25, "above_valence_edge_in_r2scan_ev": 3.37}], "vertical_levels": [{"from_charge": "0", "to_charge": "+1", "above_valence_edge_in_hse06_ev": 2.52, "below_conduction_edge_in_hse06_ev": 2.88}, {"from_charge": "0", "to_charge": "−1", "above_valence_edge_in_hse06_ev": 5.22, "below_conduction_edge_in_hse06_ev": 0.18}, {"from_charge": "−1", "to_charge": "0", "above_valence_edge_in_hse06_ev": 2.91, "below_conduction_edge_in_hse06_ev": 2.49}], "u_by_charge_in_hse06_ev": {"0": 0.43}, "states_in_hse06": [{"charge": "+1", "unpaired_electrons": 0, "lowest_of_the_charges_tried_at_fermi_levels": "below 3.72 eV", "formation_energy_in_r2scan_ev": -0.06, "correction_included_in_hse06_ev": 0.02, "bonds_of_the_added_Nb": "O at 1.82, O at 1.90, O at 1.96, O at 1.98, O at 2.10, O at 2.20 Å", "unpaired_electrons_tried_in_either_method": [0], "starts": {"HSE06": 2, "r²SCAN": 8}, "largest_force_ev_per_angstrom": 0.022, "relaxed_positions_of_atoms_that_moved_over_0.15_angstrom": {"Hf1": [12.0, 10.5, 8.31], "Hf2": [11.52, 3.83, 7.57], "Hf7": [3.75, 0.84, 6.38], "Hf10": [3.64, 2.44, 3.22], "Hf11": [0.64, 6.9, 5.18], "Hf12": [3.17, 9.98, 8.85], "Hf15": [3.42, 10.64, 0.75], "Hf16": [5.9, 8.14, 9.39], "Hf19": [7.21, 6.05, 0.23], "La20": [6.71, 10.2, 7.07], "La21": [9.36, 9.43, 10.46], "La23": [6.33, 8.58, 3.25], "La25": [6.37, 0.42, 10.08], "La27": [10.96, 1.74, 10.23], "La30": [3.88, 7.09, 0.67], "La32": [8.46, 4.77, 9.45], "La34": [5.32, 3.33, 12.0], "La37": [2.72, 10.01, 3.83], "La39": [2.41, 2.44, 9.01], "O40": [7.5, 0.99, 7.97], "O41": [5.31, 5.37, 1.26], "O42": [2.23, 2.25, 6.2], "O46": [7.35, 4.54, 11.99], "O50": [7.46, 1.65, 12.13], "O51": [6.15, 7.75, 7.35], "O53": [10.78, 2.53, 6.06], "O54": [3.37, 2.97, 1.27], "O56": [9.91, 11.39, 12.04], "O57": [4.04, 10.16, 6.94], "O58": [7.15, 10.62, 3.07], "O60": [10.9, 7.76, 5.31], "O61": [11.3, 5.57, 8.8], "O62": [7.59, 6.64, 2.11], "O63": [3.84, 7.93, 8.81], "O65": [11.24, 8.38, 11.54], "O66": [5.24, 10.04, 9.33], "O67": [7.95, 8.47, 5.3], "O70": [12.27, 10.86, 10.34], "O71": [4.76, 9.3, 4.59], "O72": [1.3, 8.97, 9.17], "O73": [6.24, 6.03, 9.72], "O75": [4.33, 9.3, 1.85], "O76": [1.45, 4.3, 7.73], "O78": [3.33, 0.76, 4.31], "O81": [1.68, 11.07, 7.7], "O82": [5.63, 7.93, 11.42], "O83": [8.73, 6.86, 11.03], "O85": [10.07, 3.93, 10.99], "O87": [2.37, 0.55, 1.56], "O89": [0.01, 6.54, 3.3], "O94": [7.69, 9.79, 0.05], "O95": [7.59, 9.19, 9.03], "O98": [11.88, 1.58, 1.03], "O100": [1.23, 2.53, 11.01], "O101": [4.66, 12.01, 0.01], "O102": [10.81, 8.8, 8.25], "O104": [2.17, 8.02, 4.81], "O106": [3.64, 4.44, 9.84], "O107": [12.27, 2.09, 8.32], "O108": [5.72, 1.16, 5.89], "Nb110": [1.49, 2.38, 1.03]}}, {"charge": "0", "unpaired_electrons": 1, "carriers": "on or beside the defect", "lowest_of_the_charges_tried_at_fermi_levels": "above 3.72 eV and below 4.15 eV", "formation_energy_in_r2scan_ev": 2.89, "bonds_of_the_added_Nb": "O at 1.92, O at 2.00, O at 2.03, O at 2.07, O at 2.19, O at 2.19 Å", "atoms_with_most_spin": [{"atom": "Nb110", "spin": 0.68}], "unpaired_electrons_tried_in_either_method": [1], "starts": {"HSE06": 1, "r²SCAN": 11}, "largest_force_ev_per_angstrom": 0.014, "relaxed_positions_of_atoms_that_moved_over_0.15_angstrom": {"Hf1": [11.95, 10.43, 8.3], "Hf4": [0.91, 9.15, 11.24], "Hf5": [2.81, 4.16, 6.15], "Hf7": [3.73, 0.95, 6.49], "Hf12": [3.14, 10.02, 8.9], "Hf15": [3.4, 10.91, 0.69], "Hf16": [5.9, 8.17, 9.39], "Hf17": [6.55, 2.63, 7.16], "Hf18": [8.58, 10.84, 1.51], "Hf19": [7.18, 6.1, 0.27], "La20": [6.64, 10.24, 7.05], "La21": [9.38, 9.31, 10.46], "La23": [6.34, 8.65, 3.22], "La25": [6.48, 0.41, 10.1], "La27": [10.62, 1.67, 10.29], "La28": [0.43, 1.39, 4.99], "La30": [3.87, 7.3, 0.71], "La32": [8.43, 4.83, 9.44], "La34": [5.13, 3.52, 11.92], "La35": [1.97, 6.47, 9.0], "La37": [2.86, 10.1, 3.87], "La39": [2.37, 2.48, 9.21], "O40": [7.49, 1.0, 7.95], "O41": [5.28, 5.5, 1.31], "O42": [2.14, 2.29, 6.39], "O44": [6.66, 4.76, 7.04], "O45": [3.99, 3.86, 4.49], "O46": [7.25, 4.57, 12.1], "O50": [7.96, 1.61, 11.83], "O51": [6.15, 7.78, 7.34], "O52": [1.65, 9.51, 1.29], "O54": [3.36, 3.13, 1.3], "O56": [9.99, 11.1, 12.03], "O57": [3.99, 10.23, 6.99], "O58": [7.11, 10.7, 2.94], "O61": [11.27, 5.62, 8.8], "O62": [7.61, 6.68, 2.13], "O63": [3.84, 7.97, 8.79], "O65": [11.28, 8.31, 11.56], "O66": [5.24, 10.08, 9.31], "O67": [7.99, 8.45, 5.24], "O69": [0.81, 4.15, 1.09], "O70": [12.13, 10.76, 10.28], "O71": [4.94, 9.41, 4.73], "O72": [1.3, 8.94, 9.19], "O73": [6.21, 6.05, 9.72], "O75": [4.26, 9.39, 1.91], "O76": [1.42, 4.36, 7.81], "O78": [3.2, 0.84, 4.5], "O79": [6.33, 3.23, 9.17], "O81": [1.62, 11.1, 7.77], "O82": [5.64, 7.98, 11.41], "O83": [8.68, 6.88, 11.03], "O85": [9.99, 3.99, 10.97], "O87": [2.8, 0.66, 1.92], "O92": [1.73, 7.21, 11.31], "O94": [7.7, 9.73, 0.08], "O95": [7.57, 9.22, 9.03], "O96": [3.74, 0.75, 8.53], "O101": [4.92, 12.05, 0.13], "O102": [10.77, 8.76, 8.18], "O104": [2.26, 8.01, 4.74], "O106": [3.71, 4.42, 9.92], "O107": [12.22, 2.34, 8.8], "O108": [5.7, 1.19, 5.91]}}, {"charge": "−1", "unpaired_electrons": 0, "carriers": "on or beside the defect", "lowest_of_the_charges_tried_at_fermi_levels": "above 4.15 eV", "formation_energy_in_r2scan_ev": 6.26, "correction_included_in_hse06_ev": 0.14, "bonds_of_the_added_Nb": "O at 1.91, O at 1.94, O at 1.95, O at 2.06, O at 2.48 Å", "other_minima": [{"uncorrected_energy_over_this_in_hse06_ev": 0.05, "unpaired_electrons": 2}, {"uncorrected_energy_over_this_in_hse06_ev": 0.05, "unpaired_electrons": 2}], "unpaired_electrons_tried_in_either_method": [0, 2], "starts": {"HSE06": 4, "r²SCAN": 16}, "largest_force_ev_per_angstrom": 0.033, "relaxed_positions_of_atoms_that_moved_over_0.15_angstrom": {"Hf1": [11.92, 10.44, 8.32], "Hf4": [0.9, 9.17, 11.28], "Hf7": [3.68, 0.9, 6.49], "Hf8": [0.29, 4.51, 3.08], "Hf10": [3.54, 2.25, 3.13], "Hf11": [0.65, 6.9, 5.2], "Hf12": [3.1, 9.98, 8.9], "Hf15": [3.43, 10.83, 0.72], "Hf16": [5.89, 8.15, 9.38], "Hf17": [6.51, 2.62, 7.14], "Hf19": [7.19, 6.07, 0.27], "La20": [6.62, 10.21, 7.0], "La25": [6.49, 0.29, 10.04], "La27": [10.81, 1.75, 10.22], "La28": [0.44, 1.36, 5.02], "La30": [3.87, 7.16, 0.66], "La32": [8.46, 4.82, 9.47], "La34": [5.37, 3.23, 12.04], "La37": [2.79, 10.04, 3.87], "La39": [2.35, 2.5, 9.19], "O40": [7.46, 0.99, 7.92], "O41": [5.32, 5.43, 1.34], "O42": [2.12, 2.29, 6.45], "O44": [6.62, 4.73, 6.98], "O45": [4.0, 3.76, 4.5], "O46": [7.31, 4.55, 11.98], "O51": [6.15, 7.79, 7.34], "O52": [1.61, 9.67, 1.31], "O54": [3.35, 3.01, 1.22], "O55": [4.42, 3.06, 7.3], "O57": [3.98, 10.2, 7.0], "O60": [10.9, 7.77, 5.31], "O61": [11.2, 5.59, 8.8], "O62": [7.61, 6.66, 2.13], "O63": [3.82, 7.93, 8.81], "O65": [11.25, 8.34, 11.63], "O66": [5.19, 10.05, 9.33], "O67": [7.96, 8.45, 5.27], "O69": [0.95, 4.43, 1.21], "O70": [12.07, 10.77, 10.33], "O71": [4.88, 9.37, 4.73], "O73": [6.24, 6.05, 9.66], "O75": [4.24, 9.15, 1.85], "O76": [1.4, 4.37, 7.83], "O78": [2.99, 0.8, 4.55], "O79": [6.36, 3.22, 9.16], "O81": [1.58, 11.02, 7.7], "O82": [5.65, 7.93, 11.39], "O83": [8.67, 6.92, 11.03], "O85": [9.98, 3.94, 11.0], "O87": [3.49, 0.45, 2.06], "O89": [0.01, 6.52, 3.34], "O91": [0.71, 7.04, 7.2], "O95": [7.55, 9.28, 9.08], "O96": [3.65, 0.7, 8.52], "O98": [11.95, 1.66, 0.84], "O100": [1.91, 1.5, 11.38], "O101": [4.89, 11.93, -0.05], "O102": [10.73, 8.76, 8.26], "O104": [2.22, 7.96, 4.81], "O106": [3.68, 4.46, 9.88], "O107": [12.24, 2.14, 8.49], "O108": [5.65, 1.17, 5.88], "Nb110": [1.54, 2.51, 0.75]}}]}